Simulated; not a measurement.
{"step": "AlH3(N(CH3)3)* → AlH3* + N(CH3)3*", "covered_by": "CH3CH(CH3)O*, 5 in the cell, or 3.7 a nm²", "face": "γ-TiAl(110)", "about": "Part of a network of reactions for the thermal atomic layer deposition of TiAl on itself. The slab was cut from the crystal at rev-vdW-DF2's lattice (a = 2.808, c = 4.064 Å), and is 8.4 Å thick, with its lowest 57% of atoms held and Al outermost. Its indices are those of the usual four-atom cell, whose a is √2 times that one. In rev-vdW-DF2 it had the lowest surface energy, by only 1 to 3%, of 8 endings of 5 low-index faces that aren't polar, each in its smallest cell, at chemical potentials midway between those of the film's equilibria with its two neighbouring solids. In rev-vdW-DF2's tests of this slab with Cl, CO and an adatom, a finer k-mesh than the energies' moved an energy of adsorption by up to 0.02 eV (1.3%), a wider cell (where the site was the same) by 0.02 eV (1.4%), and more held layers by 0.09 eV (6.0%), where the percentages are of those energies' mean size. The film is taken to be this form of the crystal, though it may grow in another, or be amorphous. The clean slab has no moment in rev-vdW-DF2, but r²SCAN+rVV10 has a magnetic state that is 5 meV an atom lower, which isn't used.", "method": "Plane-wave PAW DFT in our DFT code. rev-vdW-DF2 made the structures and vibrations, from starts that learned potentials proposed, and r²SCAN+rVV10, optB88-vdW and RPBE are single points on those structures. optB88-vdW is close kin to rev-vdW-DF2, so their agreement shows little. RPBE has no dispersion, so it binds large fragments too weakly, to the slab and to each other. A star marks what is adsorbed. Energies are electronic, with no zero-point energy unless they say so. PET-MAD ran with D3 dispersion. The slab is Al48Ti36, with its lowest 48 atoms held, in a cell of 1.37 nm² by 30 Å, with a dipole correction. Its k-mesh is 2×2 shifted for structures and 3×3 for energies, which are extrapolated from a Gaussian smearing of 0.2 eV. Each energy had a search for lower electronic states. rev-vdW-DF2's also tested for a magnet, and the other methods have spin only where it found one. In a bond or a structure the slab's atoms are marked (s) and the layer's (l), and z is from the slab's highest atom under the layer alone. Atoms count as bonded within 1.22 times the sum of their covalent radii plus 0.1 Å, and hollows of different stacking aren't told apart. Wavenumbers are with the slab held still, so by the reduced mass the stretch of a bond to one of its atoms is too low, by up to about half where that atom is much the lighter. The layer is held still too, so the stretch of a heavy atom's bond to one of its light atoms can be several times too low. The layer's copies are spectators, and whatever the equation names is added to them. Every structure has that same count, which stay whole on the slab but are arranged anew, and its energy is taken against the layer alone, as its own search arranged it, which needn't be the lowest way. What is added can squeeze the spectators into the rest of a small cell, which can cost more than on a wide face at this coverage. Only a metal atom that is added, bare or in a complex, may bond to spectators, and not if one of its ligands is their like. Any other bond to one counts as another species, and so as another step. Whether such a layer would form, or last at a process's temperature, isn't tested here. Each reactant and product is at its lowest found, in a cell of its own with the whole layer. But AlH3(N(CH3)3)* was sought by landing the free molecule, so a lower form may lie behind a barrier. A path may pass through such a form, and the values still count from the given one.", "the_layer_alone_in_rev-vdW-DF2": {"copies_by_their_bonds": {"O to 2 Al": 5}}, "search": "The learned potential PET-MAD began 18 scans and 40 guesses with the bonds half made, tried tops in 112 further arrangements of the spectators, and refined the lowest. DFT tried 3 of its lowest paths, and a lower one may exist. Moves between sites, of the spectators too, are taken to be faster than the step.", "known_errors": ["Against 15 barriers of small molecules on Ru, Rh, Ir and NiAl, derived from measurements (three are those of functionals that match molecular beams, one of them RPBE), the mean absolute error was 0.41 eV (46% of the mean size) in rev-vdW-DF2, 0.50 (55%) in r²SCAN+rVV10, 0.35 (39%) in optB88-vdW and 0.16 (18%) in RPBE. On average rev-vdW-DF2 put the 7 from the gas 0.56 eV (77%) too low, the 5 splittings on the surface 0.29 eV (31%) too low and the 3 recombinations 0.28 eV (22%) too high. In rev-vdW-DF2, 29 differences between them of over 0.2 eV (0.87 on average) were 58% off, and 86% had the right sign. So rev-vdW-DF2 missed our pass mark (0.2 eV and 25%, with differences under 50% off and 85% right in sign). RPBE met it. Trends between faces are barely tested. No measured case had a halogen, a precursor or a large ligand, or was on Mo or a silicide.", "In all 26 whole reactions that were checked against tabulated enthalpies (of metal halides, carbonyls and RuO₄), all four methods put the way from the gaseous precursor to the film too far uphill, by a mean 1.6 to 1.9 eV a molecule (47% to 57% of the mean size). Their spread doesn't show this error, and how it's shared among the steps is unknown.", "That check is of clean faces. Among spectators only two values were checked, water's binding among O on Ru and CO's barrier to burning among O on Rh (with 0.44 of a layer, against the measured 0.5), and the mean absolute error was 0.18 eV (20% of the mean size) in rev-vdW-DF2, 0.33 (37%) in r²SCAN+rVV10, 0.18 (21%) in optB88-vdW and 0.27 (30%) in RPBE. These are too few for a pass.", "A lower arrangement may exist. A fragment that is no step's reactant has seldom had such a start.", "Of 161 random states and tops on covered faces, a search twice as long from another seed found one lower by over 0.1 eV for 29 (18%), by 1.12 eV at most, and only a higher one for 25. It found one for 1 of the 2 that had none.", "In 14 random cases with no spin in the narrower cells, VASP's r²SCAN+rVV10 gave the saddles' heights over their two ends within 0.008 eV of this program's on average (1.0% of their mean size), and 0.04 eV at worst."], "outcome": "On the lowest proposed path DFT found no saddle, and its start relaxed straight to the products. The top is no stationary point: DFT relaxed it with its reacting coordinates held where PET-MAD's path was highest, and with springs on any other bond within the adsorbate that was about to part.", "top_above_the_reactants_eV": {"covered": {"r²SCAN+rVV10": 1.06, "optB88-vdW": 0.83, "RPBE": 0.47}, "clean": {"rev-vdW-DF2": 1.01, "r²SCAN+rVV10": 1.14, "optB88-vdW": 0.97, "RPBE": 0.82}}, "top_above_the_free_molecule_eV": {"covered": {"r²SCAN+rVV10": 0.11, "optB88-vdW": 0.13, "RPBE": 1.85, "signs": "agree"}, "clean": {"rev-vdW-DF2": -0.89, "r²SCAN+rVV10": -1.02, "optB88-vdW": -0.85, "RPBE": -0.22}}, "entrance": "PET-MAD pressed the molecule through the layer onto the slab and lifted it off in several ways, and DFT relaxed only the highest point of the lowest one or two, with the height of its centre held and springs that keep its bonds from stretching far, which can raise it. A point whose layer then moved by over 0.8 Å is passed over, so the easiest way in may be lower. It lay 6.3 Å from the slab, and at -0.16 eV against the free molecule in rev-vdW-DF2. So no clear barrier over the gas was seen, but the potential may hide one further in.", "rates": {"about": "By transition-state theory, at kT/h over the highest in free energy of the top and the two sides, with no tunnelling, diffusion or count of equivalent paths. Where two fragments meet, a constant is per site, and is to be multiplied by both coverages. The adsorbate's atoms vibrate harmonically on a rigid slab, with imaginary modes and those under 50 cm⁻¹ raised to that, which understates the entropy of what is loosely bound. They leave out the layer's own vibrations and the entropy of its arrangements. The products apart have no energy here, so no rise to them is counted.", "°C": [200, 300, 400], "forward": {"rev-vdW-DF2_zero_point_change_to_the_top_eV": -0.09, "rev-vdW-DF2_prefactor_over_the_top_at_300_°C_per_s": "7.8e+13", "log10_rate_constant_per_s": {"rev-vdW-DF2": [6.3, 7.7, 8.6], "r²SCAN+rVV10": [3.6, 5.4, 6.7], "optB88-vdW": [6.0, 7.4, 8.4], "RPBE": [9.8, 10.6, 11.1], "range": [6.2, 5.2, 4.4], "range_without_RPBE": [2.7, 2.3, 1.9]}}, "from_the_gas": {"about": "Of an ideal gas that is trapped at every collision, and then either leaves or takes this step, on 15 sites a nm². It assumes a free way to where the path begins, which may be a ready hole in the layer, so the real chance may be orders of magnitude lower.", "collisions_per_site_and_s_at_10_Pa": [8600.0, 7800.0, 7200.0], "log10_chance_per_collision_if_the_way_in_is_free": {"rev-vdW-DF2": [-6.0, -5.7, -5.4], "r²SCAN+rVV10": [-5.5, -5.2, -5.0], "optB88-vdW": [-5.7, -5.4, -5.1], "RPBE": [-24.0, -20.5, -18.0], "range": [18.5, 15.3, 13.0], "range_without_RPBE": [0.5, 0.5, 0.4]}}}, "in_rev-vdW-DF2": {"apart": {"AlH3(N(CH3)3)*": "Al to 4 Al and 1 Ti; H to 1 Al (×3)"}, "along_the_path": {"top": {"eV_against_the_top_on_the_structures_mesh": 0.0, "parting_Al1–N6_Å": 3.65, "bonded": "Al to 4 Al and 1 Ti; H to 1 Al (×2); H to 1 Al and 2 Ti"}, "after": {"eV_against_the_top_on_the_structures_mesh": -0.01, "parting_Al1–N6_Å": 3.28, "bonded": "Al to 4 Al and 1 Ti; H to 1 Al (×2); H to 1 Al and 2 Ti"}}, "at_the_top": {"bonds_to_the_slab_Å": {"Al1–Al(s)": [2.66, 2.73, 2.93, 3.08], "Al1–Ti(s)": [2.71], "H15–Al(s)": [1.79], "H16–Al(s)": [1.8], "H17–Ti(s)": [1.86, 1.93], "H17–Al(s)": [1.95]}, "own_bonds_Å": {"C2–N6": 1.45, "N6–C7": 1.46, "N6–C11": 1.45, "Al1–H15": 1.81, "Al1–H16": 1.75, "Al1–H17": 1.89}, "bader_charge_e": -1.54, "bader_charges_e": {"Al1": 1.02, "C2": 0.34, "N6": -0.95, "C7": 0.33, "C11": 0.34}, "work_function_eV": {"the_layer_alone": 2.9, "with_it": 2.82}, "wavenumbers_cm-1": "35 41 49 58 83 90 168 223 235 260 275 290 367 417 418 575 639 732 820 920 1029 1032 1034 1039 1082 1084 1156 1164 1255 1258 1260 1265 1322 1385 1387 1419 1425 1426 1429 1443 1450 1455 2782 2788 2806 2959 2960 2962 3004 3010 3011", "to_the_nearest_spectators_Å": ["H3–H(l) 2.37", "H8–H(l) 2.49", "Al1–H(l) 2.63"], "structure_Å": "Al1 0.00 0.00 1.37; C2 -0.84 1.05 5.06; H3 -1.55 0.81 4.26; H4 -0.46 0.11 5.48; H5 -1.39 1.60 5.86; N6 0.26 1.83 4.51; C7 -0.22 3.06 3.89; H8 0.62 3.61 3.44; H9 -0.93 2.81 3.08; H10 -0.73 3.73 4.62; C11 1.26 2.12 5.53; H12 0.85 2.72 6.38; H13 1.65 1.18 5.95; H14 2.09 2.68 5.09; H15 -1.44 1.02 1.76; H16 1.16 1.26 1.71; H17 -0.21 1.08 -0.17; Ti(s) 0.16 -0.33 -1.32; Al(s) -2.13 1.15 0.11; Al(s) 1.99 1.24 0.11; Al(s) 2.11 -1.80 0.02; Al(s) -1.87 -1.76 -0.04; Ti(s) 0.14 2.51 -1.41; H(l) -3.85 1.34 4.07; H(l) 1.03 5.83 2.39; H(l) 1.11 -1.49 3.23"}}, "notes": ["In RPBE the reactant lies above the free molecule at this structure, so barriers and rates from that state mean little there."], "doubts": ["Some of these results are doubtful; see the notes after them."], "notes_on_the_results": {"doubts": ["On PET-MAD 9 of 56 starts of AlH3(N(CH3)3)* broke up, so it may split where it reaches the slab, as most of those starts put it in a ready hole in the layer. Its state is only the lowest that stayed whole.", "Another path has a saddle in rev-vdW-DF2, at +0.11 eV from this top."]}, "run_times": ["a search for a fragment's layers with the learned potential PET-MAD (216 atoms): 9,014 s on 16 vCPUs (AMD EPYC).", "anneals by molecular dynamics, and relaxations with a learned potential, and not DFT (139 atoms): 135 s on one shared H100.", "relaxations with a learned potential, and not DFT (139 atoms): 2 s on one shared H100.", "rev-vdW-DF2 relaxation of a slab in our DFT code, 5 runs (139 atoms): 194 to 315 s each on 16 vCPUs (AMD EPYC, Intel Xeon).", "rev-vdW-DF2 single point on a slab in our DFT code, with a search for lower electronic states, 4 runs (139 to 156 atoms): 49 to 886 s each on 16 vCPUs (AMD EPYC, Intel Xeon).", "a search for a fragment's poses with the learned potential PET-MAD (101 atoms): 606 s on 16 vCPUs (AMD EPYC).", "a search for a step's saddles with the learned potential PET-MAD, 2 runs (101 to 156 atoms): 1,357 to 6,797 s each on 16 vCPUs (AMD EPYC, Intel Xeon).", "a search for a fragment's poses among spectators with the learned potential PET-MAD (156 atoms): 2,391 s on 16 vCPUs (Intel Xeon).", "rev-vdW-DF2 search for a saddle and its ends in our DFT code, with the learned potential PET-MAD choosing the steps (156 atoms): 1,732 s on 16 vCPUs (Intel Xeon).", "r²SCAN+rVV10 single point on a slab in our DFT code, with a search for lower electronic states, 2 runs (139 to 156 atoms): 268 to 634 s each on 16 vCPUs (AMD EPYC, Intel Xeon).", "optB88-vdW single point on a slab in our DFT code, with a search for lower electronic states, 2 runs (139 to 156 atoms): 84 to 126 s each on 16 vCPUs (AMD EPYC, Intel Xeon).", "RPBE single point on a slab in our DFT code, with a search for lower electronic states, 2 runs (139 to 156 atoms): 48 to 50 s each on 16 vCPUs (AMD EPYC).", "rev-vdW-DF2 force constants of an adsorbate by finite differences in our DFT code, 3 runs (156 atoms): 747 to 1,779 s each on 16 vCPUs (AMD EPYC, Intel Xeon)."]}